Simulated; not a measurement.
{"formula": "La2PdCu5", "space_group": "Cmcm", "property": "electric field gradients and quadrupole couplings", "method": {"name": "r²SCAN", "program": "our DFT code", "known_error": "In our tests on 74 crystals, 83 quadrupole couplings of various elements lay typically 10% from the measured ones, and within 25% four times in five, though small ones can be far off."}, "notes": ["The gradients are for atoms at rest. Vzz is the tensor's principal value of largest size. A coupling is the size of eQVzz/h, for the isotope's tabulated quadrupole moment Q (Stone, IAEA, INDC(NDS)-0833, 2021). A site's number counts its element's sites in the structure's order.", "The gradient at Pd is what is left of large parts that cancel. In our repeats of gradients over 0.3 × 10²¹ V/m² that passed our other checks, our DFT code's and VASP's sizes differed by over a quarter at 3 of 36 sites of Pd and 12 of 55 of Pt."], "caution": "Some of these results are doubtful; see the notes after them.", "structure": {"cell": {"a": 4.18, "b": 15.717, "c": 8.986}, "sites": [["La", "4a", 0, 0, 0], ["La", "4c", 0, 0.2038, 0.25], ["Pd", "4c", 0, 0.5612, 0.25], ["Cu", "4c", 0, 0.3956, 0.25], ["Cu", "8f", 0, 0.1764, 0.6168], ["Cu", "8f", 0, 0.3383, 0.512]], "relaxed_in": "r²SCAN", "starting_structure": "a calculated one from the Alexandria database"}, "values": {"sites": {"La1": {"Vzz_1e21_V_per_m2": -3.81, "asymmetry": 0.71, "isotope": "139La", "quadrupole_coupling_size_MHz": 19.0, "highest_NQR_line_MHz": 3.84}, "La2": {"Vzz_1e21_V_per_m2": 2.59, "asymmetry": 0.91, "isotope": "139La", "quadrupole_coupling_size_MHz": 12.9, "highest_NQR_line_MHz": 2.52}, "Pd": {"Vzz_1e21_V_per_m2": 10.7, "asymmetry": 0.34, "isotope": "105Pd", "quadrupole_coupling_size_MHz": 170, "highest_NQR_line_MHz": 49.9}, "Cu1": {"Vzz_1e21_V_per_m2": -1.14, "asymmetry": 0.23, "Vzz_axis": "along c", "isotope": "63Cu", "quadrupole_coupling_size_MHz": 6.06, "highest_NQR_line_MHz": 3.05}, "Cu2": {"Vzz_1e21_V_per_m2": 6.08, "asymmetry": 0.05, "Vzz_axis": "at 66° to its shortest bond (to Cu)", "isotope": "63Cu", "quadrupole_coupling_size_MHz": 32.3, "highest_NQR_line_MHz": 16.2}, "Cu3": {"Vzz_1e21_V_per_m2": -1.8, "asymmetry": 0.41, "Vzz_axis": "at 61° to its shortest bond (to Cu)", "isotope": "63Cu", "quadrupole_coupling_size_MHz": 9.59, "highest_NQR_line_MHz": 4.93}}}, "ground_state": {"method": "r²SCAN", "program": "our DFT code", "energy_above_hull_meV_per_atom": 46, "magnetic_order": "none"}, "notes_on_the_results": {"notes": ["By Löwdin's projections, Cu1's d orbitals hold 9.77 electrons, and dxy + dx²−y² − (dxz + dyz)/2 − dz² is +0.01, with z along the axis of Vzz; Cu2's d orbitals hold 9.76 electrons, and dxy + dx²−y² − (dxz + dyz)/2 − dz² is +0.02, with z along the axis of Vzz; Cu3's d orbitals hold 9.75 electrons, and dxy + dx²−y² − (dxz + dyz)/2 − dz² is 0.00, with z along the axis of Vzz. These counts move charge from anions to cations, so they compare only between sites with like neighbours, and to about 0.03 electron. A positive imbalance makes Vzz more positive, but uneven p orbitals, which aren't counted, often outweigh it.", "At La1, La2 and Pd, a coarser mesh of k-points may change the gradient by up to a quarter, or by 0.04 × 10²¹ V/m² where it is small.", "Where the asymmetry is near 1, Vzz's sign and axis say little."]}, "run_times": {"this_property": ["Our DFT code, r²SCAN single point with electric field gradients, 2 runs (16 atoms): 33 s (640 k-points) and 34 s (288 k-points) on 16 vCPUs.", "Our DFT code, r²SCAN single point (16 atoms, 288 k-points): 52 s on 16 vCPUs (Intel Xeon).", "Together these used 32 vCPU-minutes."]}}